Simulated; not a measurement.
{"formula": "SnB5O7F3", "space_group": "Cmc2_1", "property": "Mössbauer parameters", "of": {"nucleus": "119Sn"}, "method": {"name": "r²SCAN", "program": "dft", "known_error": "In our tests its isomer shifts missed 27 measured ones by 0.12 mm/s on average, and its splittings were typically a quarter off, and too large for tin(II)."}, "notes": ["The parameters are for atoms at rest. Velocities are for the γ ray of 23.87 keV. The splitting has the sign of eQVzz, for the excited level's tabulated quadrupole moment Q of −132 mb (Stone, IAEA, INDC(NDS)-0833, 2021).", "The isomer shift is against CaSnO₃ or SnO₂, from the density at the nucleus by a straight line that is fitted to the measured shifts of 27 sites. How well it ranks similar crystals hasn't been tested.", "Spin–orbit coupling is left out, which can move the gradients at and beside Sn. In our tests it moved some heavy elements' by next to nothing, and Bi's in Bi₂Se₃ by over half.", "The remaining notes are on the crystal's structure and ground state.", "The gap in r²SCAN is typically 20 to 30% too narrow, by our tests.", "With spin–orbit coupling a gap in r²SCAN is usually too narrow, so it needn't be nearer the real one than the gap without."], "structure": {"cell": {"a": 9.973, "b": 8.668, "c": 8.098}, "sites": [["Sn", "4a", 0, 0.2233, 0], ["B", "4a", 0, 0.1804, 0.3765], ["B", "8b", 0.136, 0.359, 0.5698], ["B", "8b", 0.2347, 0.2423, 0.312], ["O", "4a", 0, 0.3157, 0.4905], ["O", "8b", 0.1146, 0.1769, 0.2684], ["O", "8b", 0.1515, 0.2759, 0.7227], ["O", "8b", 0.2436, 0.3249, 0.4549], ["F", "4a", 0, 0.0459, 0.4816], ["F", "8b", 0.134, 0.4811, 0.099]], "relaxed_in": "r²SCAN", "starting_structure": "a guess, made by putting other elements into another crystal's structure, and relaxing or resizing it with learned potentials"}, "values": {"sites": {"Sn": {"isomer_shift_mm_per_s": 4.69, "quadrupole_splitting_mm_per_s": -0.5, "Vzz_1e21_V_per_m2": 5.76, "asymmetry": 0.49, "Vzz_axis": "at 17° to its shortest bond (to F)"}}}, "ground_state": {"method": "r²SCAN", "program": "dft", "energy_above_hull_meV_per_atom": 0, "magnetic_order": "none"}, "notes_on_the_results": {"notes": ["By Löwdin's projections, Sn's valence shell holds 1.92 s and 0.88 p electrons, of which the p orbital along the axis of Vzz holds 0.25 electrons, and the two across it 0.31 each on average. These counts move charge from anions to cations, so they compare only between sites with like neighbours, and to about 0.03 electron. In our tests an imbalance of under 0.2 electron followed the gradient poorly. In a few test crystals an s electron was worth about +3.6 mm/s of shift, and a p electron −0.4."]}, "run_times": {"this_property": ["r²SCAN single point with electric field gradients (32 atoms, 128 k-points): 12 s on 16 vCPUs (AMD EPYC).", "r²SCAN single point (32 atoms, 128 k-points): 19 s on 16 vCPUs (AMD EPYC).", "Together these used 8.3 vCPU-minutes."]}}